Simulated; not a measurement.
{"material": "Ag(111) on N-ended Ta₂N(11−21) (ε-Fe₂N structure)", "family": "metal films on conducting carbides and nitrides", "design": {"metal": "Ag(111)", "substrate": "Ta2N(11-21):N"}, "interface": "Ag(111) on N-ended Ta₂N(11−21) (ε-Fe₂N structure)", "metal_structure": "fcc", "model": "A clean film on a clean face, at 0 K. It is strained to a common cell with at least six of its atoms to a layer, and never to a smaller one or a multiple of that, even where the two lattices match, so it usually meets the face at many different sites. The work of adhesion is the work to part them, or twice the metal's surface energy if that is less. The contact angle follows from it by the Young–Dupré equation.", "method": "r²SCAN+rVV10 with PAW at 450 eV, in the DFT code. The learned potential PET-MAD searched for the face's reconstruction and the film's placing, and DFT relaxed the lowest that it found, with the ceramic's lower half held and the film's outer layers rigid. There is no dipole correction. Each material's crystal and surface energy, and an insulator's band edges, were calculated once beforehand, and aren't among this design's timed runs.", "check_against_measurements": {"summary": "The work of adhesion was compared with published wetting, mostly read at second hand (Samsonov 1980, Xiao 1996, Nicholas 1998, Frage 2002, and others). Nearly all is of liquid drops, whose works were divided by 0.78, the median ratio of the liquids' measured tensions to the calculated surface energies. Only six pairs on these crystals were scored, too few for a verdict. Changes between Ag, Cu, Co and Ni on TiN were 0.89 J/m² off, against 1.68 for predicting none. The one change of substrate was 2.7 J/m² off, against a single doubtful angle for Co on ZrN, so the least change is supported only for a change of metal. On TiN and TiC, Ag, Cu, Co and Sn came out 0.5 to 1.2 J/m² too high. Pairs that reacted in the laboratory or were disputed were left out, though some are allowed here, such as Co on TiC. The angle was not scored, and the height is unchecked. Those six are all on the rock salt structure. Two that were found later, Cu on Mo₂C and Ag on Ti₂SnC, were missed by 0.1 and 0.2 J/m². The second was calculated to wet fully, so its value is just twice silver's surface energy. The other structures are unchecked, as are films of Sb, Bi and compounds.", "properties": {"work of adhesion": {"bar": "missed, with an error in a change of 1.30 J/m² where at most 0.45 was allowed, on 4 independent changes where 8 were needed", "least_change_taken_as_resolved": "1.5 J/m²"}}}, "known_limit": "The work to part is the strained film's, while the metal's surface energy is the unstrained one. The contact angle, the cap on the work of adhesion and any interface energy therefore mix the two, and may be biased where the strain changes the film's area by over 5%, as it does in this cell. The size of that bias wasn't calculated.", "warnings": ["This face's ending names its highest atoms, or an ionic crystal's highest cation, which needn't make up its whole outer plane."], "work_of_adhesion_J_per_m2": 1.41, "work_to_part_J_per_m2": 1.41, "work_to_part_before_sides_relax_J_per_m2": 1.64, "work_to_part_by_PET_MAD_J_per_m2": 1.08, "contact_angle_degrees": 82, "metal_surface_energy_J_per_m2": 1.24, "ceramic_surface_energy_mean_of_both_faces_J_per_m2": 2.89, "first_layer_above_highest_ceramic_atom_angstrom": 1.93, "first_layer_to_nearest_ceramic_atom": {"Ag–Ta": {"least_angstrom": 2.92, "mean_angstrom": 3.13}, "Ag–N": {"least_angstrom": 2.17, "mean_angstrom": 2.77}}, "in_the_top_angstrom_of_a_cell_of_the_bare_face": "4 N and 3 Ta", "area_angstrom2": 102.1, "film_principal_strains": [0.0017, -0.0551], "angle_as_laid_between_film_shortest_in_plane_bond_and_face_shortest_repeat_degrees": 0.0, "k_mesh": [4, 2, 1], "crystals": ["Ta₂N is indexed in P-31m, with a = 5.279 Å, c = 4.921 Å, as DFT relaxed it. It started from the Materials Project's entry mp-1079438, which PET-MAD relaxed first."], "structure_relaxed_by_PET_MAD": {"cell_angstrom": [[7.217, 0.0, 0.0], [2.849, 14.149, 0.0], [0.0, 0.0, 28.295]], "elements": ["Ta", "Ta", "Ta", "Ta", "Ta", "Ta", "N", "N", "Ta", "Ta", "Ta", "Ta", "Ta", "Ta", "N", "N", "N", "N", "Ta", "Ta", "Ta", "Ta", "Ta", "Ta", "N", "N", "Ta", "Ta", "Ta", "Ta", "Ta", "Ta", "N", "N", "N", "N", "Ta", "Ta", "Ta", "Ta", "Ta", "Ta", "N", "N", "Ta", "Ta", "Ta", "Ta", "Ta", "Ta", "N", "N", "N", "N", "Ta", "Ta", "Ta", "Ta", "Ta", "Ta", "N", "N", "Ta", "Ta", "Ta", "Ta", "Ta", "Ta", "N", "N", "N", "N", "Ag", "Ag", "Ag", "Ag", "Ag", "Ag", "Ag", "Ag", "Ag", "Ag", "Ag", "Ag", "Ag", "Ag", "Ag", "Ag", "Ag", "Ag", "Ag", "Ag", "Ag", "Ag", "Ag", "Ag", "Ag", "Ag", "Ag", "Ag", "Ag", "Ag", "Ag", "Ag", "Ag", "Ag", "Ag", "Ag", "Ag", "Ag", "Ag", "Ag", "Ag", "Ag", "Ag", "Ag", "Ag", "Ag", "Ag", "Ag", "Ag", "Ag", "Ag", "Ag", "Ag", "Ag", "Ag", "Ag", "Ag", "Ag", "Ag", "Ag"], "positions_angstrom": [[5.106, 4.09, 5.674], [6.53, 11.165, 5.674], [3.019, 6.564, 5.656], [4.444, 13.639, 5.656], [6.937, 1.785, 5.663], [8.361, 8.86, 5.663], [1.862, 1.575, 5.519], [3.287, 8.65, 5.519], [2.045, 3.654, 5.948], [3.469, 10.729, 5.948], [3.994, 1.327, 5.938], [5.418, 8.402, 5.938], [7.42, 6.055, 5.875], [8.844, 13.13, 5.875], [7.181, 3.943, 5.5], [8.605, 11.017, 5.5], [3.555, 4.91, 6.831], [4.979, 11.984, 6.831], [1.729, 1.43, 7.822], [3.154, 8.504, 7.822], [7.042, 3.779, 7.852], [8.466, 10.854, 7.852], [5.095, 6.152, 7.803], [6.52, 13.227, 7.803], [7.208, 5.921, 7.96], [8.632, 12.996, 7.96], [5.968, 0.986, 8.215], [7.393, 8.061, 8.215], [2.098, 5.686, 8.199], [3.522, 12.761, 8.199], [4.06, 3.332, 8.212], [5.484, 10.407, 8.212], [3.608, 6.893, 9.187], [5.033, 13.968, 9.187], [7.47, 2.177, 9.187], [8.894, 9.252, 9.187], [7.064, 5.781, 10.157], [8.496, 12.851, 10.149], [3.656, 1.08, 10.161], [5.07, 8.156, 10.179], [1.714, 3.393, 10.188], [3.129, 10.466, 10.181], [3.847, 3.182, 10.39], [5.26, 10.256, 10.39], [4.087, 5.286, 10.517], [5.512, 12.352, 10.506], [5.986, 2.888, 10.614], [7.396, 9.947, 10.616], [0.684, 0.536, 10.509], [2.095, 7.602, 10.52], [7.621, 4.182, 13.65], [9.053, 11.29, 13.605], [5.614, 6.585, 11.501], [7.049, 13.646, 11.486], [3.659, 3.002, 12.542], [5.06, 10.06, 12.544], [1.736, 5.352, 12.664], [3.152, 12.436, 12.619], [5.72, 0.632, 12.498], [7.119, 7.7, 12.522], [0.602, 0.389, 12.669], [1.991, 7.454, 12.673], [0.862, 2.471, 12.753], [2.26, 9.547, 12.772], [2.678, 0.108, 12.881], [4.072, 7.207, 12.9], [5.968, 4.88, 12.791], [7.383, 11.943, 12.78], [4.158, 1.359, 13.516], [5.568, 8.451, 13.62], [3.816, 5.092, 12.715], [5.222, 12.15, 12.706], [8.192, 8.051, 15.516], [12.785, 7.048, 15.556], [10.178, 6.168, 15.603], [8.715, 10.876, 15.74], [13.383, 9.963, 15.46], [10.768, 8.991, 15.505], [9.257, 13.708, 15.518], [13.868, 12.786, 15.576], [11.325, 11.819, 15.558], [9.778, 16.502, 15.579], [14.422, 15.588, 15.686], [11.806, 14.646, 15.639], [10.425, 19.406, 15.644], [14.993, 18.423, 15.587], [12.41, 17.46, 15.498], [9.747, 7.728, 18.006], [7.151, 6.779, 17.981], [11.77, 5.842, 18.016], [10.316, 10.536, 18.022], [7.703, 9.59, 18.001], [12.34, 8.658, 17.968], [10.863, 13.356, 18.016], [8.272, 12.441, 18.031], [12.904, 11.468, 17.972], [11.433, 16.217, 18.004], [8.841, 15.255, 18.006], [13.454, 14.311, 18.044], [12.018, 19.032, 18.004], [9.412, 18.091, 18.014], [14.027, 17.154, 18.011], [11.343, 7.38, 20.442], [8.748, 6.436, 20.442], [6.152, 5.493, 20.442], [11.913, 10.21, 20.442], [9.317, 9.266, 20.442], [6.722, 8.323, 20.442], [12.483, 13.039, 20.442], [9.887, 12.096, 20.442], [7.292, 11.153, 20.442], [13.052, 15.869, 20.442], [10.457, 14.926, 20.442], [7.861, 13.983, 20.442], [13.622, 18.699, 20.442], [11.027, 17.756, 20.442], [8.431, 16.813, 20.442], [8.262, 8.008, 22.795], [12.883, 7.065, 22.795], [10.288, 6.122, 22.795], [8.832, 10.838, 22.795], [13.453, 9.895, 22.795], [10.858, 8.952, 22.795], [9.402, 13.668, 22.795], [14.023, 12.725, 22.795], [11.428, 11.782, 22.795], [9.972, 16.498, 22.795], [14.593, 15.555, 22.795], [11.997, 14.612, 22.795], [10.541, 19.328, 22.795], [15.162, 18.385, 22.795], [12.567, 17.441, 22.795]]}, "structure_relaxed_by_DFT": {"cell_angstrom": [[7.217, 0.0, 0.0], [2.849, 14.149, 0.0], [0.0, 0.0, 28.295]], "elements": ["Ta", "Ta", "Ta", "Ta", "Ta", "Ta", "N", "N", "Ta", "Ta", "Ta", "Ta", "Ta", "Ta", "N", "N", "N", "N", "Ta", "Ta", "Ta", "Ta", "Ta", "Ta", "N", "N", "Ta", "Ta", "Ta", "Ta", "Ta", "Ta", "N", "N", "N", "N", "Ta", "Ta", "Ta", "Ta", "Ta", "Ta", "N", "N", "Ta", "Ta", "Ta", "Ta", "Ta", "Ta", "N", "N", "N", "N", "Ta", "Ta", "Ta", "Ta", "Ta", "Ta", "N", "N", "Ta", "Ta", "Ta", "Ta", "Ta", "Ta", "N", "N", "N", "N", "Ag", "Ag", "Ag", "Ag", "Ag", "Ag", "Ag", "Ag", "Ag", "Ag", "Ag", "Ag", "Ag", "Ag", "Ag", "Ag", "Ag", "Ag", "Ag", "Ag", "Ag", "Ag", "Ag", "Ag", "Ag", "Ag", "Ag", "Ag", "Ag", "Ag", "Ag", "Ag", "Ag", "Ag", "Ag", "Ag", "Ag", "Ag", "Ag", "Ag", "Ag", "Ag", "Ag", "Ag", "Ag", "Ag", "Ag", "Ag", "Ag", "Ag", "Ag", "Ag", "Ag", "Ag", "Ag", "Ag", "Ag", "Ag", "Ag", "Ag"], "positions_angstrom": [[5.106, 4.09, 5.674], [6.53, 11.165, 5.674], [3.019, 6.564, 5.656], [4.444, 13.639, 5.656], [6.937, 1.785, 5.663], [8.361, 8.86, 5.663], [1.862, 1.575, 5.519], [3.287, 8.65, 5.519], [2.045, 3.654, 5.948], [3.469, 10.729, 5.948], [3.994, 1.327, 5.938], [5.418, 8.402, 5.938], [7.42, 6.055, 5.875], [8.844, 13.13, 5.875], [7.181, 3.943, 5.5], [8.605, 11.017, 5.5], [3.555, 4.91, 6.831], [4.979, 11.984, 6.831], [1.729, 1.43, 7.822], [3.154, 8.504, 7.822], [7.042, 3.779, 7.852], [8.466, 10.854, 7.852], [5.095, 6.152, 7.803], [6.52, 13.227, 7.803], [7.208, 5.921, 7.96], [8.632, 12.996, 7.96], [5.968, 0.986, 8.215], [7.393, 8.061, 8.215], [2.098, 5.686, 8.199], [3.522, 12.761, 8.199], [4.06, 3.332, 8.212], [5.484, 10.407, 8.212], [3.608, 6.893, 9.187], [5.033, 13.968, 9.187], [7.47, 2.177, 9.187], [8.894, 9.252, 9.187], [7.057, 5.781, 10.15], [8.486, 12.853, 10.138], [3.678, 1.073, 10.165], [5.091, 8.153, 10.174], [1.727, 3.393, 10.178], [3.137, 10.475, 10.174], [3.842, 3.193, 10.418], [5.254, 10.266, 10.412], [4.09, 5.302, 10.522], [5.51, 12.368, 10.512], [5.977, 2.897, 10.583], [7.389, 9.965, 10.584], [0.696, 0.547, 10.52], [2.112, 7.623, 10.528], [7.635, 4.259, 13.603], [9.056, 11.343, 13.581], [5.617, 6.6, 11.494], [7.061, 13.66, 11.478], [3.664, 3.014, 12.573], [5.061, 10.084, 12.561], [1.761, 5.391, 12.666], [3.167, 12.479, 12.621], [5.699, 0.682, 12.488], [7.102, 7.756, 12.498], [0.6, 0.414, 12.671], [1.984, 7.473, 12.678], [0.83, 2.518, 12.747], [2.224, 9.585, 12.769], [2.669, 0.15, 12.856], [4.053, 7.244, 12.882], [5.976, 4.892, 12.752], [7.39, 11.958, 12.746], [4.159, 1.374, 13.545], [5.574, 8.474, 13.605], [3.831, 5.128, 12.676], [5.234, 12.191, 12.673], [8.155, 8.053, 15.501], [12.766, 7.026, 15.498], [10.151, 6.158, 15.511], [8.675, 10.865, 15.691], [13.345, 9.961, 15.428], [10.73, 8.984, 15.464], [9.213, 13.688, 15.461], [13.824, 12.776, 15.507], [11.282, 11.81, 15.529], [9.75, 16.483, 15.543], [14.384, 15.555, 15.708], [11.767, 14.634, 15.596], [10.401, 19.372, 15.643], [14.972, 18.397, 15.512], [12.389, 17.438, 15.435], [9.752, 7.715, 17.939], [7.147, 6.781, 17.936], [11.77, 5.836, 17.935], [10.31, 10.532, 17.961], [7.704, 9.585, 17.958], [12.337, 8.655, 17.9], [10.854, 13.348, 17.963], [8.266, 12.441, 17.962], [12.902, 11.464, 17.917], [11.434, 16.22, 17.937], [8.838, 15.25, 17.964], [13.439, 14.3, 17.999], [12.021, 19.032, 17.938], [9.408, 18.084, 17.964], [14.027, 17.157, 17.962], [11.365, 7.378, 20.356], [8.769, 6.435, 20.356], [6.174, 5.492, 20.356], [11.934, 10.208, 20.356], [9.339, 9.265, 20.356], [6.744, 8.321, 20.356], [12.504, 13.038, 20.356], [9.909, 12.094, 20.356], [7.313, 11.151, 20.356], [13.074, 15.868, 20.356], [10.479, 14.924, 20.356], [7.883, 13.981, 20.356], [13.644, 18.698, 20.356], [11.048, 17.754, 20.356], [8.453, 16.811, 20.356], [8.284, 8.007, 22.709], [12.905, 7.064, 22.709], [10.31, 6.12, 22.709], [8.854, 10.837, 22.709], [13.475, 9.894, 22.709], [10.879, 8.95, 22.709], [9.424, 13.667, 22.709], [14.045, 12.723, 22.709], [11.449, 11.78, 22.709], [9.993, 16.496, 22.709], [14.614, 15.553, 22.709], [12.019, 14.61, 22.709], [10.563, 19.326, 22.709], [15.184, 18.383, 22.709], [12.589, 17.44, 22.709]]}, "run_times": ["search of a film's placings with PET-MAD (132 atoms): 74 s on 16 vCPUs (AMD EPYC).", "r²SCAN+rVV10 relaxation of a slab, 5 runs (60 to 132 atoms): 59 to 333 s each on 16 vCPUs (AMD EPYC, Intel Xeon)."]}